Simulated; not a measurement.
{"formula": "NdRu3B2", "space_group": "P6/mmm", "property": "Bader charges", "method": {"name": "r²SCAN, with Bader's analysis of the density", "program": "our DFT code", "known_error": "In our tests on ten compounds of lanthanides with 4f in the core, our DFT code's charge on the lanthanide was 0.03 to 0.08 e higher than VASP's, and no other element's differed by more."}, "notes": ["A Bader charge is not an oxidation state: in a salt it's usually smaller, and in an alloy it also counts how the atoms share the space.", "Our own script averages the atoms' charges, and gives any maximum of the density on a bond between two like atoms of a non-metal or metalloid to those atoms.", "Electrons between the atoms, as in an electride, count as an atom's unless the density has a maximum there.", "The remaining notes are on the crystal's structure and ground state.", "Nd is calculated as trivalent, with its 4f electrons held in the core, so their moment and levels are left out. Its PAW file is pslibrary's, regenerated with an added f projector that was set by agreement with VASP."], "structure": {"cell": {"a": 5.538, "c": 3.029}, "sites": [["Nd", "1a", 0, 0, 0], ["Ru", "3g", 0.5, 0, 0.5], ["B", "2c", "1/3", "2/3", 0]], "relaxed_in": "r²SCAN", "starting_structure": "a measured one from the Crystallography Open Database"}, "values": {"mean_charges_e": {"Nd": 1.48, "Ru": -0.28, "B": -0.32}, "mean_basin_volumes_Å3": {"Nd": 17.0, "Ru": 15.7, "B": 8.1}}, "ground_state": {"method": "r²SCAN", "program": "our DFT code", "energy_above_hull_meV_per_atom": 40, "magnetic_order_without_4f_moments": "none"}, "run_times": {"this_property": ["Our DFT code, r²SCAN single point with Bader charges (6 atoms, 1,296 k-points): 30 s on 4 vCPUs (AMD EPYC)."]}}